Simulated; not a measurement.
{"formula": "GeSe2", "space_group": "I-42d", "property": "Pockels effect", "method": {"name": "r²SCAN perturbation theory for χ⁽²⁾, the Raman tensors and the Born charges, and r²SCAN+rVV10 finite displacements for the vibrations at Γ, in a clamped cell at 0 K and at low optical frequency", "program": "The DFT code, with our own scripts for combining those by Veithen, Gonze and Ghosez's formula", "known_error": "In our tests on ten bulk crystals with gaps over 1.5 eV in r²SCAN, a main entry was typically 16% from the measured one and 0.6 to 1.3 times it, but three or four times off against films of AlN and GaN, and other entries were rougher."}, "notes": ["r is in Voigt's notation, with x, y and z along a, b and c. Symmetry gives the entries that aren't listed, and all change sign in the inverted crystal.", "Each largest value is over all polarisations of the light and directions of the field. The field's sense, which isn't given, is the one that makes r positive, and its parts' signs follow that.", "A field E changes the refractive index n by −n³rE/2.", "The remaining notes are on the crystal's structure and ground state.", "The gap in r²SCAN+rVV10 is typically 20 to 30% too narrow, by our tests."], "caution": "Some of these results are doubtful; see the notes after them.", "structure": {"cell": {"a": 5.798, "c": 9.629}, "sites": [["Ge", "4a", 0, 0, 0], ["Se", "8d", 0.2474, 0.25, 0.125]], "relaxed_in": "r²SCAN+rVV10", "starting_structure": "a calculated one from the Materials Project"}, "values": {"largest_r_pm_per_V": 7.74, "largest_n3r_pm_per_V": 142, "largest_n3r_over_the_permittivity_along_the_field_pm_per_V": 14.8, "of_the_largest_r": {"light_polarised": "at θ = 50° from z and φ = 45° from x", "field": "at θ = 64° from z and φ = 45° from x", "electrons_part_pm_per_V": 5.51, "ions_part_pm_per_V": 2.23, "clamped_permittivity_along_the_field": 9.63, "vibrations_that_give_most": [{"frequency_cm-1": 61, "part_pm_per_V": 1.94, "kinetic_energy": "93% on Se"}, {"frequency_cm-1": 113, "part_pm_per_V": 0.39, "kinetic_energy": "58% on Se and 42% on Ge"}, {"frequency_cm-1": 265, "part_pm_per_V": -0.38, "kinetic_energy": "56% on Ge and 44% on Se"}]}, "r_pm_per_V": {"r41": -7.1, "r63": -5.63}, "electrons_parts_pm_per_V": {"r41": -4.76, "r63": -5.06}, "ions_parts_pm_per_V": {"r41": -2.35, "r63": -0.57}, "refractive_indices_for_light_polarised": {"across c": 2.605, "along c": 2.686}}, "measured": ["Measured on GeSe2 (phase not stated): refractive index 2.83 (at 589 nm, middle principal value).", "Measured on GeSe2 (phase not stated): refractive index 2.65 (at 589 nm, least principal value).", "Measured on GeSe2 (phase not stated): refractive index 3.32 (at 589 nm, greatest principal value)."], "ground_state": {"method": "r²SCAN+rVV10", "program": "dft", "energy_above_hull_meV_per_atom": 0, "magnetic_order": "none"}, "notes_on_the_results": {"notes": ["The electrons' response keeps r²SCAN's own gap, which is about 1.8 eV on its k-mesh, though a mesh can miss the band edges. The cell is clamped, as above its acoustic resonances, so the part that a piezoelectric strain adds is left out.", "The product n³r is largest for about the same light and field as r.", "The ratio of n³r to the clamped permittivity along the field is largest for about the same light and field as r.", "The k-points, the basis and the real-space grids leave an error of up to about 5% of the largest entry of χ⁽²⁾ or of the Raman tensors. That is the program's own bound, whose part from the k-points was 2 to 25 times the true error in our tests."]}, "run_times": {"this_property": ["r²SCAN DFPT Raman tensors and χ⁽²⁾ with their ground state (6 atoms, 4×4×4 k-mesh, 6×6×6 k-mesh for the field's response in a reduced basis): 7.5 min on 16 vCPUs (AMD EPYC).", "r²SCAN+rVV10 finite-difference Γ-point phonons with their ground state (6 atoms, 5×5×5 k-mesh): 2.3 min on 16 vCPUs (Intel Xeon).", "r²SCAN DFPT permittivity and Born charges with their ground state (6 atoms, 5×5×5 k-mesh, 6×6×6 k-mesh for the field's response in a reduced basis): 7.8 min on 4 vCPUs (Intel Xeon).", "Together these used 3.1 vCPU-hours."]}}